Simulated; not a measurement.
{"formula": "Fe3RhN", "space_group": "Pm-3m", "property": "surface energy and work function", "of": {"face": "(1 1 0)", "terminations": ["half a plane of Fe, with FeRhN at 1.36 Å beneath it as cut", "half a plane of Fe, with FeRhN at 1.36 Å beneath it as cut"]}, "method": {"name": "r²SCAN on a slab", "program": "dft", "known_error": "In our r²SCAN tests on four faces of Fe and Ni, work functions were 0.25 to 1.0 eV too low, and Fe's mean surface energy matched measurement; other magnets' are untested."}, "notes": ["The slab was started in the crystal's magnetic order, and no other was tried at the face.", "The surface stress is rough: in our test on one face of a metal, it went from 0.8 to 1.9 N/m with the mesh and the thickness.", "The moments are sizes, for each element's outermost atoms, however deep those lie. Each is within a sphere whose radius is about 0.4 of its atom's shortest bond, so a change in that bond at the face changes the value by that alone.", "The cut leaves half of one plane on each side, and a face that ends in a whole plane can have very different values.", "The cut breaks 33.6 Fe–Fe (2.71 Å), 28.8 Fe–Rh (2.71 Å) and 9.6 Fe–N (1.92 Å) bonds per nm², for the two new faces together.", "The slab's two sides end in the same planes, but their atoms may lie differently, so its energy and stress are their means, and any pair of numbers has one for each.", "The slab is bare and stoichiometric. A learned potential (PET-OMat) chose its cut and starting positions, from which r²SCAN relaxed it, with its middle held. A reconstruction may have been missed, and no other thickness was tried.", "The remaining notes are on the crystal's structure and ground state.", "r²SCAN can give a metal moments that are too large, or that the real one lacks, and can choose the wrong order."], "caution": "The crystal's structure or ground state is in some doubt; see the notes after the results.", "structure": {"cell": {"a": 3.837}, "sites": [["Fe", "3c", 0, 0.5, 0.5], ["Rh", "1a", 0, 0, 0], ["N", "1b", 0.5, 0.5, 0.5]], "relaxed_in": "r²SCAN", "starting_structure": "a calculated one from the Materials Project", "slab": {"atoms": 40, "thickness_A": 10.9, "surface_cell": {"a": 3.84, "b": 10.85, "gamma": 90.0}}}, "values": {"mean_surface_energy_J_per_m2": 2.12, "work_function_eV": [3.89, 3.81], "mean_tensile_surface_stress_averaged_over_directions_N_per_m": 0.3, "outer_atoms_move_out_from_slab_middle_A": [{"Fe": -0.26}, {"Fe": -0.35}], "moment_within_spheres_of_topmost_atoms_μB": [{"Fe": 2.92, "Rh": 1.06}, {"Fe": 2.99, "Rh": 0.94}], "their_moment_within_spheres_in_the_crystal_μB": [{"Fe": 2.74, "Rh": 1.01}, {"Fe": 2.74, "Rh": 1.01}]}, "ground_state": {"method": "r²SCAN", "program": "dft", "energy_above_hull_meV_per_atom": 42, "magnetic_order": "ferromagnetic"}, "notes_on_the_results": {"notes": ["Another cut of this face gives 2.11 J/m², as the mean of its two sides.", "Another cut of this face gives 2.2 J/m².", "The remaining notes are on the crystal's structure and ground state.", "The ground state leaves out spin–orbit coupling, which is strong on Rh, and can change or remove the moments, and with them the order and any gap."]}, "run_times": {"this_property": ["The learned potential PET-OMat, first guess at the structure, which DFT may not use (5 atoms): 12 s on 4 vCPUs (AMD EPYC).", "The learned potential PET-OMat, screening and relaxations of candidate slabs, 3 runs (at most 96 atoms): from 28 s (1 face) to 1.9 min (7 faces) on 16 vCPUs (AMD EPYC), summing to 3.0 min.", "r²SCAN relaxation in a fixed cell, 6 runs (spin-polarised, cell with vacuum): from 29 s (15 atoms, 100 k-points, 5 steps) to 4.5 min (50 atoms, 28 k-points, 8 steps) on 16 vCPUs (AMD EPYC), summing to 12 min.", "r²SCAN single point, 9 runs (spin-polarised): from 22 s (15 atoms, 225 k-points, cell with vacuum) to 3.1 min (50 atoms, 60 k-points, cell with vacuum) on 16 vCPUs (AMD EPYC), summing to 12 min.", "r²SCAN single point, 3 runs (5 atoms, spin-polarised): from 31 s (3,825 k-points) to 84 s (3,600 k-points) on 4 vCPUs (AMD EPYC), summing to 2.4 min.", "Together these used 7.4 vCPU-hours.", "These runs were for 6 cuts of its faces together."]}}